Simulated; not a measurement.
{"formula": "Rb2K2PdO4", "space_group": "C2/m", "property": "effective masses", "method": {"name": "r²SCAN without spin–orbit coupling or phonons, as the bare bands' conductivity masses, averaged over each edge's carriers at 300 K", "program": "The DFT code and BoltzTraP2 26.3.1"}, "notes": ["A carrier's mass is the harmonic mean over directions.", "The distance to the next band is the least at one k-point, among the states within 0.1 eV of the edge.", "The masses are averaged over magnetic domains.", "The moments are held in their order, which a real crystal may have lost at 300 K. Another order, even of nearly the same energy, can halve or double a heavy mass.", "Values are capped at 50 mₑ. A heavier mass is only rough, and the interpolation's noise can make it far too light.", "The remaining notes are on the crystal's structure and ground state.", "r²SCAN can choose the wrong magnetic order, or give one to a crystal that really has none."], "caution": "Some of these results are doubtful; see the notes after them.", "values": {"electron_mass_mₑ": 18, "electron_masses_by_direction_mₑ": {"at 12° from the normal to the bc plane": 12, "along b": 23, "at 12° from c": 27}, "electron_density_of_states_mass_mₑ": 10, "effective_density_of_conduction_states_at_300_K_per_cm3": 8e+20, "distance_to_the_next_conduction_band_of_its_spin_eV": 0.01, "hole_mass_mₑ": 17, "hole_masses_by_direction_mₑ": {"along a": 9.1, "along b": 17, "normal to the ab plane": "over 50"}, "hole_density_of_states_mass_mₑ": 14, "effective_density_of_valence_states_at_300_K_per_cm3": 1.3e+21, "distance_to_the_next_valence_band_of_its_spin_eV": 0.25}, "structure": {"cell": {"a": 9.489, "b": 6.432, "c": 5.985, "beta": 106}, "sites": [["Rb", "4i", 0.3808, 0, 0.1632], ["K", "4i", 0.1902, 0, 0.5927], ["Pd", "2a", 0, 0, 0], ["O", "8j", 0.11, 0.2128, 0.2062]], "relaxed_in": "r²SCAN", "starting_structure": "a calculated one, made by putting other elements into a structure from the Materials Project or the Crystallography Open Database and relaxing it with the learned potential PET-OMat"}, "ground_state": {"method": "r²SCAN", "program": "dft", "energy_above_hull_meV_per_atom": 36, "magnetic_order": "antiferromagnetic", "kind_of_order_is_decided_in_this_method": false}, "notes_on_the_results": {"notes": ["Holes: 9.09 mₑ along a, 17.4 along b and 120 normal to the ab plane, with a harmonic mean of 17.1. Their density-of-states mass, with all bands and valleys, is 14.0 mₑ. At the edge's own wavevector, the next band of its spin lies 0.29 eV lower. Among the states within 0.1 eV of the edge, that vertical distance falls to about 0.25 eV.", "The gap of these bands, 0.19 eV, is well under HSE06's, 1.40, but HSE06 can overstate the gaps of such compounds, so either may be the nearer.", "The real crystal may be a metal, without these band edges.", "The magnetic cell is twice as large as the crystal's primitive cell. That folds the bands, so the next band can be the same one, brought from another wavevector.", "The remaining notes are on the crystal's structure and ground state.", "The magnetic order is undecided, since the lowest states are too close to rank with confidence.", "In its magnetic order, a distortion shifts atoms by up to 0.06 Å, which is averaged out in the structure that is given.", "Without a U, the gap in r²SCAN of a compound with moments on an open d shell can be several times too narrow."], "on_the_method": {"known_error": "We have no test on magnets or on bands as narrow as its electrons' and holes', whose masses depend strongly on the functional, and whose real carriers often hop as small polarons."}}, "run_times": {"this_property": ["r²SCAN single point with band energies, 5 runs (18 atoms, 120 k-points, spin-polarised): from 22 s (bands at 1 k-point) to 1.7 min (bands at 320 k-points) on 16 vCPUs (Intel Xeon), summing to 5.0 min.", "BoltzTraP2, band interpolation and Boltzmann transport (18 atoms, 10 bands, 234 irreducible k-points): 4 s on 4 vCPUs (Intel Xeon).", "Together these used 80 vCPU-minutes."]}}